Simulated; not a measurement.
{"property": "binding energies and charge levels of a defect pair", "host": "α-quartz SiO₂", "formula": "SiO2", "space_group": "P3_221", "defect": "Mg on a site of Si next to Mg on a site of Si", "symbol": "Mg_Si–Mg_Si", "method": "The defects' values and the gaps are calculated by DFT, and not measured. The main ones are the hybrid HSE06's, with PBE0's and r²SCAN's beside them where those were obtained. The program is the DFT code, a plane-wave PAW code, at 420 eV, with one mean-value k-point in each supercell. In every functional the cell is held at r²SCAN's lattice, and the host's sites and the distances between them are r²SCAN's. At each charge r²SCAN relaxed many starts in the small cell (sites, bonds made or broken, spins and random moves), and the best of those in the main cell. HSE06 then relaxed the best few at the charges that might be stable, with further starts where a carrier might settle on one atom. PBE0, whose gap is wider, relaxed HSE06's lowest states again. Charged cells have Kumagai and Oba's correction (Phys. Rev. B 89, 195205), by our own code, with the static permittivity. Band edges are the perfect crystal's in the same functional, a hybrid's from a coarse mesh plus r²SCAN's change to a fine one, and they aren't shifted to the measured gap. As a check of the size, r²SCAN's lowest structures were relaxed again in the large cell. There is no spin–orbit coupling, dispersion term or vibrational energy. Each run's spin is collinear and fixed. Open shells with no net spin were tried only on dangling bonds in a covalent crystal, or where some moments had turned over by themselves. Holes on separate anions were mostly tried only with parallel spins, so their net spin is undecided.", "known_error": "Against 60 measured levels of pairs, most of them in Si and none a deep one in an oxide, this method's HSE06 missed by 0.09 eV on average and by at most 0.42, so close levels or spins may be in the wrong order, and 14 of the 60 came out metastable or at or beyond a band's edge. Against 18 measured binding energies HSE06 missed by 0.21 eV on average and by at most 0.74, nearly always binding too strongly. Other functionals' values weren't checked against measurements. Levels in wide-gap oxides and nitrides are probably less sure, since they move with the share of exact exchange. The large cell moved about 95% of r²SCAN's levels and bindings by 0.09 eV or less, though it tends to move a layered host's further. Searching 61 defects again, with three times the random moves, found a lower state in HSE06 for 5 of them, by 0.2 to 0.5 eV, and at 7 of 183 stable charges.", "definitions": "The two parts are nearest neighbours of their kinds of site, and an interstitial lies beside its partner or on an atom beside it. A binding energy is the separate parts' energy less the pair's, so it's positive where they attract. At a fixed charge the parts share it in the cheapest way that their counted states allow, which may leave a hole (h⁺) or an electron (e⁻) to the crystal. At a given Fermi level each has its own stable charge, and electrons come and go at that level. A neutral defect is the lowest of its neutral state and its charged ones with their carriers given to the crystal, at the band's edge or self-trapped. Each charge has the lowest sites, shape and spin that were found for it, so a level may join states on unlike sites. Levels are thermodynamic. Stable charges, structures and unlabelled values are HSE06's. A level at or just beyond an edge is of a localised state, and may lie inside the real gap, above all where HSE06's is too narrow. Another functional's values are for the same charges, from its own valence band, and may lie outside its own gap. They're left out where no such state was obtained in it, or its lowest isn't counted. A state isn't counted if a carrier has over 30% of its weight spread on the far half of the atoms, so shallow, hydrogen-like levels are missing, and such a donor or acceptor shows as charged across the gap. Nor is one in which the host breaks down at an extreme charge, by joining its anions with more holes than the parts bring or by further atoms leaving their sites, though most that have a milder charge's shape do count, as do most pairs with v_O at +2. Such states weren't searched in full. A state's energy is its cell's less the perfect cell's, with its electrons exchanged at the valence band's top and no reservoir for its atoms. Its nearest atoms are in Å from its middle. An atom's moment is the spin in its share of the cell, which can be a neighbour's dangling bond's. A small v is a vacancy.", "notes_with_values_in_HSE06_unless_they_name_another_method": ["Some of these results are doubtful; see the notes after them."], "band_gap_eV": {"HSE06": 7.78, "PBE0": 8.55, "r2SCAN": 6.6}, "binding_energies": {"at_fixed_charge": [{"reaction": "Mg_Si(0) + Mg_Si(0) → Mg_Si–Mg_Si(0)", "binding_eV": {"HSE06": 4.12, "PBE0": 4.12, "r2SCAN": 3.36, "r2SCAN_in_the_large_cell": 3.21}}, {"reaction": "Mg_Si(-1) + Mg_Si(0) → Mg_Si–Mg_Si(-1)", "binding_eV": {"HSE06": 3.23, "PBE0": 3.24, "r2SCAN": 2.5, "r2SCAN_in_the_large_cell": 2.48}}, {"reaction": "Mg_Si(-1) + Mg_Si(-1) → Mg_Si–Mg_Si(-2)", "binding_eV": {"HSE06": 1.18, "PBE0": 1.2, "r2SCAN": 0.38, "r2SCAN_in_the_large_cell": 0.4}}, {"reaction": "Mg_Si(-2) + Mg_Si(-1) → Mg_Si–Mg_Si(-3)", "binding_eV": {"HSE06": -0.58, "PBE0": -0.57, "r2SCAN": -0.94, "r2SCAN_in_the_large_cell": -0.88}}, {"reaction": "Mg_Si(-2) + Mg_Si(-2) → Mg_Si–Mg_Si(-4)", "binding_eV": {"HSE06": -2.75, "PBE0": -2.75, "r2SCAN": -2.74, "r2SCAN_in_the_large_cell": -2.75}}], "by_fermi_level_in_HSE06": [{"fermi_level": "the valence band's top", "reaction": "Mg_Si(+1) + Mg_Si(+1) + 2 e⁻ → Mg_Si–Mg_Si(0)", "doubt": "Undecided, since in HSE06 it would move by -0.9 eV with the rearranged states that aren't counted.", "binding_eV": {"HSE06": 1.79}}, {"fermi_level": "mid-gap", "reaction": "Mg_Si(-2) + Mg_Si(-2) → Mg_Si–Mg_Si(-1) + 3 e⁻", "binding_eV": {"HSE06": -0.25}}, {"fermi_level": "the conduction band's bottom", "reaction": "Mg_Si(-2) + Mg_Si(-2) → Mg_Si–Mg_Si(-4)", "binding_eV": {"HSE06": -2.75}}], "between_neutral_defects_in_HSE06": {"binding_eV": {"HSE06": 4.12}, "with_their_carriers_in_the_crystal": []}}, "stable_charges_in_HSE06": [0, -1, -2, -3, -4], "charge_transition_levels": [{"transition": "(0/-1)", "above_valence_band_eV": {"HSE06": 3.02, "PBE0": 3.42, "r2SCAN": 2.06, "r2SCAN_in_the_large_cell": 1.91}, "below_conduction_band_in_HSE06_eV": 4.76}, {"transition": "(-1/-2)", "above_valence_band_eV": {"HSE06": 4.19, "PBE0": 4.59, "r2SCAN": 3.31, "r2SCAN_in_the_large_cell": 3.27}, "below_conduction_band_in_HSE06_eV": 3.59}, {"transition": "(-2/-3)", "above_valence_band_eV": {"HSE06": 4.79, "PBE0": 5.18, "r2SCAN": 3.78, "r2SCAN_in_the_large_cell": 3.71}, "below_conduction_band_in_HSE06_eV": 2.99}, {"transition": "(-3/-4)", "above_valence_band_eV": {"HSE06": 5.19, "PBE0": 5.59, "r2SCAN": 4.25, "r2SCAN_in_the_large_cell": 4.32}, "below_conduction_band_in_HSE06_eV": 2.59}], "parts_alone": {"Mg_Si": {"stable_charges_in_HSE06": [1, 0, -1, -2], "charge_transition_levels": [{"transition": "(+1/0)", "above_valence_band_eV": {"HSE06": 1.17, "r2SCAN": 0.16, "r2SCAN_in_the_large_cell": 0.15}, "below_conduction_band_in_HSE06_eV": 6.62}, {"transition": "(0/-1)", "above_valence_band_eV": {"HSE06": 2.14, "PBE0": 2.54, "r2SCAN": 1.19, "r2SCAN_in_the_large_cell": 1.19}, "below_conduction_band_in_HSE06_eV": 5.65}, {"transition": "(-1/-2)", "above_valence_band_eV": {"HSE06": 3.03, "PBE0": 3.41, "r2SCAN": 2.46, "r2SCAN_in_the_large_cell": 2.44}, "below_conduction_band_in_HSE06_eV": 4.76}]}}, "states": [{"method": "HSE06", "charge": 0, "stable_for_fermi_levels_eV": [0.0, 3.02], "net_spin_μB": 0, "structure": "One O lies between the sites, with 2 O at 1.39 to 1.45 Å. One Mg lies between the sites, with 4 O at 1.87 to 2.16 Å. One Mg lies between the sites, with 4 O at 1.88 to 2.33 Å. A 4-fold site of Si is empty, 1.65 Å from the O, 4.35 Å from the Mg and 1.66 Å from the Mg. A 4-fold site of Si is empty, 3.79 Å from the O, 1.36 Å from the Mg and 1.73 Å from the Mg. A 2-fold site of O is empty, 2.48 Å from the O, 2.96 Å from the Mg and 1.05 Å from the Mg.", "energy_eV": {"HSE06": -2564.025}, "of_which_Kumagai_Oba_correction_eV": 0, "nearest_atoms": ["O -2.06 -1.40 0.44", "Mg 2.04 0.82 -1.57", "Mg 0.00 0.74 0.42", "O -2.16 -0.02 -0.01", "O -1.59 -1.41 1.75", "O 2.00 0.42 0.35", "O -0.89 1.23 2.00", "O 1.36 -0.81 -2.19", "O 0.32 1.69 -1.26", "O 3.61 0.91 -3.07", "O 4.56 -0.08 0.05"], "next_state_found": {"method": "HSE06", "higher_by_eV": {"HSE06": 0.93}, "net_spin_μB": 2, "structure": "One O lies between the sites, with 1 O at 1.31 Å and 1 Mg at 2.25 Å. One Mg lies between the sites, with 5 O at 1.90 to 2.43 Å. One Mg lies between the sites, with 4 O at 1.83 to 2.25 Å. A 4-fold site of Si is empty, 1.42 Å from the O, 4.52 Å from the Mg and 1.21 Å from the Mg. A 4-fold site of Si is empty, 3.28 Å from the O, 1.66 Å from the Mg and 2.13 Å from the Mg. A 2-fold site of O is empty, 1.72 Å from the O, 3.22 Å from the Mg and 1.24 Å from the Mg. Its largest moments, in μB, are 0.67 on O, 0.57 on O, 0.38 on O and 0.27 on O."}}, {"method": "HSE06", "charge": -1, "stable_for_fermi_levels_eV": [3.02, 4.19], "net_spin_μB": 1, "structure": "One O lies between the sites, with 1 O at 1.31 Å and 1 Mg at 2.26 Å. One Mg lies between the sites, with 4 O at 1.84 to 2.20 Å. One Mg lies between the sites, with 4 O at 1.83 to 2.26 Å. A 4-fold site of Si is empty, 1.44 Å from the O, 4.32 Å from the Mg and 1.22 Å from the Mg. A 4-fold site of Si is empty, 3.30 Å from the O, 1.34 Å from the Mg and 2.09 Å from the Mg. A 2-fold site of O is empty, 1.74 Å from the O, 2.94 Å from the Mg and 1.20 Å from the Mg. Its largest moments, in μB, are 0.68 on O and 0.27 on O.", "energy_eV": {"HSE06": -2561.001}, "of_which_Kumagai_Oba_correction_eV": 0.373, "nearest_atoms": ["O -0.91 -1.36 1.24", "Mg 1.90 0.85 -1.72", "Mg -0.75 0.59 0.10", "O -2.22 -1.42 1.36", "O -0.98 1.05 1.91", "O 0.19 1.65 -1.31", "O 1.23 -0.81 -2.29", "O 2.66 0.67 -0.06", "O -2.39 0.52 -0.71", "O 3.52 1.05 -3.19"], "next_state_found": {"method": "HSE06", "higher_by_eV": {"HSE06": 0.17}, "net_spin_μB": 1, "structure": "One O lies between the sites, with 1 O at 1.31 Å and 1 Mg at 2.12 Å. One Mg lies between the sites, with 5 O at 1.81 to 2.44 Å. One Mg lies between the sites, with 4 O at 1.89 to 2.12 Å. A 4-fold site of Si is empty, 1.49 Å from the O, 4.16 Å from the Mg and 1.34 Å from the Mg. A 4-fold site of Si is empty, 2.62 Å from the O, 1.13 Å from the Mg and 2.25 Å from the Mg. A 2-fold site of O is empty, 1.16 Å from the O, 2.74 Å from the Mg and 1.36 Å from the Mg. Its largest moments, in μB, are 0.64 on O and 0.34 on O."}}, {"method": "HSE06", "charge": -2, "stable_for_fermi_levels_eV": [4.19, 4.79], "net_spin_μB": 0, "structure": "One Mg lies 0.41 Å from a 4-fold site of Si, with 4 O at 1.84 to 2.04 Å. One Mg lies between the sites, with 5 O at 1.85 to 2.29 Å. A 4-fold site of Si is empty, 3.11 Å from the Mg and 1.02 Å from the Mg. Those two atoms are 2.74 Å apart. Of the host's other atoms, these have drawn together: O–O from 2.62 to 1.46 Å.", "energy_eV": {"HSE06": -2556.809}, "of_which_Kumagai_Oba_correction_eV": 1.372, "nearest_atoms": ["Mg -1.18 0.27 -1.50", "Mg 0.11 -0.06 0.90", "O 1.80 -0.31 -0.62", "O 0.72 0.63 -0.86", "O -1.38 -1.11 -2.71", "O 0.94 1.05 2.13", "O -1.83 1.97 -1.84", "O 0.38 -1.89 1.20", "O -2.04 -0.19 0.21", "O 4.45 0.26 -0.20"], "next_state_found": {"method": "HSE06", "higher_by_eV": {"HSE06": 0.09}, "net_spin_μB": 0, "structure": "One O lies between the sites, with 1 Si at 1.60 Å and 2 Mg at 1.95 to 2.22 Å. One O lies between the sites, with 1 O at 1.44 Å and 2 Mg at 1.99 to 2.00 Å. One Mg lies between the sites, with 4 O at 1.88 to 2.22 Å. One Mg lies 0.51 Å from a 4-fold site of Si, with 4 O at 1.85 to 1.99 Å. A 2-fold site of O is empty, 1.38 Å from the O, 3.79 Å from the O and 3.54 Å from the Mg. A 4-fold site of Si is empty, 2.95 Å from the O, 1.46 Å from the O and 1.06 Å from the Mg. A 2-fold site of O is empty, 1.50 Å from the O, 1.52 Å from the O and 1.20 Å from the Mg."}}, {"method": "HSE06", "charge": -3, "stable_for_fermi_levels_eV": [4.79, 5.19], "net_spin_μB": 1, "structure": "One Mg lies 0.30 Å from a 4-fold site of Si, with 4 O at 1.87 to 1.96 Å. One Mg lies on a 4-fold site of Si, with 4 O at 1.88 to 1.95 Å. Those two atoms are 3.29 Å apart. Its largest moments, in μB, are 0.96 on O.", "energy_eV": {"HSE06": -2552.02}, "of_which_Kumagai_Oba_correction_eV": 3.126, "nearest_atoms": ["Mg -0.39 1.29 0.93", "Mg 0.39 -1.29 -0.93", "O 1.40 1.41 1.45", "O -1.08 2.92 0.30", "O -0.68 -2.75 -1.42", "O 1.49 -1.81 0.50", "O 1.47 -0.70 -2.35", "O -1.38 0.48 2.32", "O -0.87 0.15 -0.58"], "next_state_found": {"method": "HSE06", "higher_by_eV": {"HSE06": 0.13}, "net_spin_μB": 1, "structure": "One Si lies between the sites, with 4 O at 1.59 to 1.63 Å. One Mg lies on a 4-fold site of Si, with 4 O at 1.87 to 1.96 Å. One Mg lies on a 4-fold site of Si, with 4 O at 1.87 to 1.97 Å. A 4-fold site of Si is empty, 1.30 Å from the Si, 4.26 Å from the Mg and 4.40 Å from the Mg. Its largest moments, in μB, are 0.92 on O."}}, {"method": "HSE06", "charge": -4, "stable_for_fermi_levels_eV": [5.19, 7.78], "net_spin_μB": 0, "structure": "One Si lies between the sites, with 4 O at 1.60 to 1.63 Å. One Mg lies on a 4-fold site of Si, with 4 O at 1.87 to 1.96 Å. One Mg lies on a 4-fold site of Si, with 4 O at 1.88 to 1.95 Å. A 4-fold site of Si is empty, 1.29 Å from the Si, 4.38 Å from the Mg and 4.26 Å from the Mg.", "energy_eV": {"HSE06": -2546.828}, "of_which_Kumagai_Oba_correction_eV": 5.287, "nearest_atoms": ["Si -0.79 0.18 -0.67", "Mg 0.79 0.94 2.01", "Mg 1.66 -1.54 0.24", "O 0.32 -0.14 0.45", "O -0.03 0.18 -2.10", "O -1.96 -0.95 -0.74", "O -1.50 1.58 -0.24", "O -2.59 1.04 -2.95", "O 2.61 0.94 2.48", "O 2.70 -2.14 1.68", "O 2.80 -1.01 -1.16", "O 0.55 -2.96 -0.34", "O -0.16 0.19 3.46", "O 0.24 2.68 1.51"]}], "search": {"charges_tried": [-6, -5, -4, -3, -2, -1, 0, 1, 2], "r2SCAN_relaxations_in_the_small_cell": 429, "r2SCAN_relaxations_in_the_main_cell": 54, "HSE06_relaxations": 29}, "host_crystal": {"lattice": "relaxed in r²SCAN", "primitive_cell_Å": ["4.9208 0.0000 0.0000", "-2.4604 4.2615 0.0000", "0.0000 0.0000 5.4165"], "atoms_Å": ["Si 2.3079 0.0000 3.6110", "Si -1.1539 1.9987 1.8055", "Si 1.3064 2.2628 0.0000", "O -1.0889 3.1153 2.9720", "O 0.3069 1.7608 1.1665", "O 0.7820 3.6469 4.7775", "O 3.2424 0.6146 2.4444", "O 1.3715 1.1462 4.2499", "O 2.7673 2.5007 0.6389"], "static_permittivity_in_r2SCAN_xx_yy_zz": [4.4, 4.4, 4.6], "supercells": {"small": {"atoms": 72, "nearest_image_Å": 10.1}, "main": {"atoms": 144, "nearest_image_Å": 13, "matrix": [[-2, 1, 0], [-2, -3, 0], [2, 1, 2]], "k_point": [0.23, -0.23, -0.25]}, "large": {"atoms": 288, "nearest_image_Å": 16.9}}}, "notes_on_the_results": {"notes_with_values_in_HSE06_unless_they_name_another_method": ["Mg_Si–Mg_Si(-3) has a charge correction of 3.1 eV, so its energy is less sure.", "Mg_Si–Mg_Si(-4) has a charge correction of 5.3 eV, so its energy is less sure.", "Mg_Si–Mg_Si(-4) fits a point charge poorly, so its correction may be off by 0.4 eV, by a rough estimate.", "In r²SCAN, at some Fermi levels, the atoms of Mg_Si–Mg_Si are lower as another defect of charge +1, which isn't counted. There: One O lies between the sites, with 1 Si at 1.61 Å and 2 Mg at 2.09 to 2.12 Å. One O lies between the sites, with 1 O at 1.47 Å, 1 Si at 1.73 Å and 1 Mg at 2.33 Å. One O lies 0.99 Å from a 4-fold site of Si, with 2 O at 1.43 to 1.47 Å. One Mg lies 0.63 Å from a 2-fold site of O, with 5 O at 2.03 to 2.33 Å and 1 Mg at 2.57 Å. One Mg lies between the sites, with 4 O at 1.95 to 2.09 Å and 1 Mg at 2.57 Å. A 2-fold site of O is empty, 1.17 Å from the O, 2.75 Å from the O and 2.14 Å from the O. A 2-fold site of O is empty, 3.31 Å from the O, 1.04 Å from the O and 1.22 Å from the O. A 4-fold site of Si is empty, 2.67 Å from the O, 3.27 Å from the O and 4.00 Å from the O. Its largest moments, in μB, are 0.74 on O and 0.15 on O.", "Mg_Si–Mg_Si(+1) has a state in which atoms of the host have joined or left their sites to take the further holes, which isn't counted. It would lie under the less positive charges for a Fermi level below 1.65 eV.", "Mg_Si–Mg_Si(+2) has a state in which atoms of the host have joined or left their sites to take the further holes, which isn't counted. It would lie under the less positive charges for a Fermi level below 1.12 eV.", "Mg_Si(+1) has more of the host's atoms off their sites than at -2, so its further carriers may be held by the rearranged host as much as by the defect.", "Mg_Si(+1) wasn't searched in full, and its shape wasn't carried to further charges or to pairs, so a pair's binding against it may be too weak.", "Mg_Si(0) has more of the host's atoms off their sites than at -2, so its further carriers may be held by the rearranged host as much as by the defect.", "Mg_Si(+2) has a state in which atoms of the host have joined or left their sites to take the further holes, which isn't counted. It would lie under the less positive charges for a Fermi level below 1.37 eV."]}, "run_times": ["search of many r²SCAN relaxations, four at a time, in the small cell, 11 runs (72 atoms): 211 to 1,624 s each on 16 vCPUs (AMD EPYC).", "r²SCAN relaxation, in the main cell, 55 runs: 29 to 426 s each on 8 vCPUs (AMD EPYC, Intel Xeon).", "HSE06 band edges, in the primitive cell (9 atoms): 14 s on 32 vCPUs (AMD EPYC).", "r²SCAN band edges, in the primitive cell, 2 runs (9 atoms): 5 to 16 s each on 32 vCPUs (AMD EPYC).", "HSE06 relaxation, in the main cell, 30 runs: 5 to 23 s each on one H100.", "r²SCAN relaxation, in the large cell: 27 s on 32 vCPUs (AMD EPYC).", "r²SCAN relaxation, in the large cell, 5 runs: 5 to 9 s each on one H100.", "PBE0 relaxation, in the main cell, 6 runs: 5 to 8 s each on one H100.", "PBE0 band edges, in the primitive cell (9 atoms): 12 s on 32 vCPUs (AMD EPYC)."]}